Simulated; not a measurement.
{"formula": "UTeS", "space_group": "Pnma", "property": "phonon spectrum", "method": {"name": "harmonic phonons by finite displacements in r²SCAN", "program": "The DFT code for the forces and phonopy 4.13 for the interpolation, with our own scripts for the force constants and sums", "known_error": "Our tests against measurement had no spectrum whose electrons changed their state."}, "notes": ["Wavevectors q are in the reciprocal axes of the conventional cell.", "The vibrations are calculated without spin–orbit coupling, which can shift them with such heavy atoms.", "The remaining notes are on the crystal's structure and ground state.", "A partly filled 5f shell has several states in r²SCAN, and a calculation can end in one that is up to 0.1 eV per atom above the lowest, with another gap and another ranking of the magnetic orders. In our tests, r²SCAN's volumes for metals with moments on uranium ran from 4% too small to 7% too large.", "DFT can miss strong correlation in the 5f bands of uranium, so the real states at the Fermi level may be quite different.", "r²SCAN can give a metal moments that are too large, or that the real one lacks, and can choose the wrong order."], "caution": "Some of these results are doubtful; see the notes after them.", "values": {"has_imaginary_modes": null, "highest_frequency_cm-1": null, "mean_frequency_cm-1": null, "zero_point_energy_meV_per_atom": null, "vibrational_entropy_J_per_K_mol_atoms": null, "isochoric_heat_capacity_J_per_K_mol_atoms": null}, "structure": {"cell": {"a": 7.762, "b": 4.313, "c": 8.959}, "sites": [["U", "4c", 0.209, 0.25, 0.1217], ["Te", "4c", 0.4727, 0.25, 0.8377], ["S", "4c", 0.3533, 0.25, 0.4323]], "relaxed_in": "r²SCAN", "starting_structure": "a calculated one from the Materials Project"}, "ground_state": {"method": "r²SCAN", "program": "dft", "energy_above_hull_meV_per_atom": 0, "magnetic_order": "antiferromagnetic"}, "notes_on_the_results": {"notes": ["The spectrum isn't settled, since shifts of the atoms by about 0.003 Å changed the energy or the moments by more than harmonic forces allow.", "So the following numbers, which the forces give all the same, don't count as values. They may be far off, and show neither that the crystal is stable nor that it would distort. They were found by frozen waves at 9 distinct wavevectors, interpolated by phonopy from a superlattice that is at least 17 Å across. The lowest mode is 74i cm⁻¹ at q = (0, 0, 1/2).", "At Γ the optical modes are at 57, 61, 68, 68, 74, 78, 86, 89, 91, 99, 102, 104, 106, 109, 110, 110, 111, 114, 123, 124, 126, 210, 213, 222, 222, 222, 228, 252, 252, 253, 253, 254 and 260 cm⁻¹. The whole spectrum's top is 448 cm⁻¹.", "On the zone's boundary, where a wave doubles the cell, the lowest mode at each point is 74i cm⁻¹ at q = (0, 0, 1/2), 68i cm⁻¹ at q = (1/2, 0, 0), 56i cm⁻¹ at q = (1/2, 0, 1/2), 60 cm⁻¹ at q = (0, 1/2, 0), 63 cm⁻¹ at q = (0, 1/2, 1/2), 65 cm⁻¹ at q = (1/2, 1/2, 0) and 65 cm⁻¹ at q = (1/2, 1/2, 1/2).", "With every imaginary mode, which is 2.6% of all, taken as a real one of the same size, the sums over the zone give a mean frequency of 138 cm⁻¹, a zero-point energy of 25.7 meV per atom, and at 298 K an entropy of 40.4 and a heat capacity of 23.8 J/(K·mol of atoms). The lowest gap in the spectrum runs from 144 to 164 cm⁻¹.", "The remaining notes are on the crystal's structure and ground state.", "The ground state's moments on uranium are the spins alone, without the orbital moments that spin–orbit coupling brings. The real moments on uranium, and their order, may be quite different, and in many such metals they vanish.", "The ground state's bands, in r²SCAN, touch or overlap only slightly, and that functional can close a real gap.", "Spin–orbit coupling takes the ground state's density of states at the Fermi level from 0.14 to 0.29 per eV per atom."]}, "run_times": {"this_property": ["r²SCAN single point, 51 runs (spin-polarised): from 4.8 min (12 atoms, 432 k-points) to 81 min (24 atoms, 216 k-points) on 16 vCPUs, summing to 30 h.", "r²SCAN single point, 18 runs (48 atoms, 108 k-points, spin-polarised): 76 min to 3.3 h each on 32 vCPUs (Intel Xeon), summing to 32 h.", "r²SCAN single point, with its SCF unconverged, 4 runs (24 atoms, 216 k-points, spin-polarised): 58 to 94 min each on 16 vCPUs (Intel Xeon), summing to 5.1 h.", "r²SCAN single point, with its SCF unconverged, 10 runs (48 atoms, 108 k-points, spin-polarised): 2.1 to 2.9 h each on 32 vCPUs (Intel Xeon), summing to 25 h.", "phonopy, phonon spectrum and thermal properties from given force constants (12 atoms): 1 s on 4 vCPUs (AMD EPYC).", "Together these used 2388 vCPU-hours."]}}